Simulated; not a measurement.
{"formula": "AlPSe4", "space_group": "I222", "property": "electric field gradients and quadrupole couplings", "method": {"name": "r²SCAN+rVV10", "program": "dft", "known_error": "In our tests on 74 crystals, 83 quadrupole couplings of various elements lay typically 10% from the measured ones, and within 25% four times in five, though small ones can be far off."}, "notes": ["The gradients are for atoms at rest. Vzz is the tensor's principal value of largest size. A coupling is the size of eQVzz/h, for the isotope's tabulated quadrupole moment Q (Stone, IAEA, INDC(NDS)-0833, 2021).", "The remaining notes are on the crystal's structure and ground state.", "The gap in r²SCAN+rVV10 is typically 20 to 30% too narrow, by our tests."], "caution": "The crystal's structure or ground state is in some doubt; see the notes after the results.", "values": {"sites": {"Al": {"Vzz_1e21_V_per_m2": -0.67, "asymmetry": 0.4, "Vzz_axis": "along a", "isotope": "27Al", "quadrupole_coupling_size_MHz": 2.38, "highest_NQR_line_MHz": 0.693}, "P": {"Vzz_1e21_V_per_m2": 0.58, "asymmetry": 0.14}, "Se": {"Vzz_1e21_V_per_m2": 44.5, "asymmetry": 0.56}}}, "structure": {"cell": {"a": 5.965, "b": 6.012, "c": 9.348}, "sites": [["Al", "2a", 0, 0, 0], ["P", "2b", 0.5, 0, 0], ["Se", "8k", 0.2274, 0.287, 0.371]], "relaxed_in": "r²SCAN+rVV10", "starting_structure": "a guess, made by putting other elements into another crystal's structure, and relaxing or resizing it with learned potentials"}, "ground_state": {"method": "r²SCAN+rVV10", "program": "dft", "energy_above_hull_meV_per_atom": 18, "magnetic_order": "none"}, "notes_on_the_results": {"notes": ["By Löwdin's projections, Al's p orbital along the axis of Vzz holds 0.52 electrons, and the two across it 0.56 each on average. These counts move charge from anions to cations, so they compare only between sites with like neighbours, and to about 0.03 electron. In our tests an imbalance of under 0.2 electron followed the gradient poorly.", "The remaining notes are on the crystal's structure and ground state.", "The crystal lies 18 meV per atom above another structure of this formula, one built by analogy with a form of AlPS₄, in space group P-42c."]}, "run_times": {"this_property": ["r²SCAN+rVV10 single point with electric field gradients (6 atoms, 245 k-points): 22 s on 4 vCPUs (AMD EPYC).", "r²SCAN+rVV10 single point (6 atoms, 245 k-points): 28 s on 4 vCPUs (AMD EPYC).", "Together these used 3.3 vCPU-minutes."]}}